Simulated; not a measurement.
{"formula": "C17H20N2", "space_group": "P2_1", "property": "relaxed structure and formation energy", "method": {"name": "r²SCAN+rVV10", "program": "dft", "known_error": "On molecular and organic crystals with hydrogen in our tests, none with a Hubbard U, it put 14 formation energies 0.1 eV per atom below their measured enthalpies, and made volumes 5% too small, on average. Its competing phases and elements may have used any of our builds. Put on one zero, their energies agreed within 0.13 meV per atom in nine of ten, but about one magnetic run in fifty ended in another state."}, "notes": ["The hull is built from a list of measured and predicted phases of these elements, in the same method. Most of those were relaxed by a learned potential and then loosely by DFT, which in a few left the potential's cell as it was.", "The formation energy leaves out zero-point energy, which matters with so much hydrogen.", "The cohesive energy is relative to free atoms, and not to free molecules.", "An organic compound can lie far above the hull and still keep, since its bonds change only over high barriers.", "The groups are judged by their atoms' distances, and leave out bonds to metals.", "A label such as C1 counts that element's sites, in the structure's order.", "The formation energy is relative to graphite, H₂ molecules and N₂ molecules.", "Our list of phases has no other structure of this formula, so none was compared.", "In a crystal of molecules, the gap in r²SCAN+rVV10 was typically 35 to 45% narrower than by G₀W₀ in our tests."], "values": {"formation_energy_eV_per_atom": -0.041, "energy_above_hull_meV_per_atom": 149, "cohesive_energy_eV_per_atom": 4.85, "band_gap_eV": 2.77, "gap_is_direct": false, "least_direct_gap_eV": 2.8, "density_g_per_cm3": 1.25, "volume_Å3_per_atom": 8.63, "magnetic_order": "none", "covalent_groups_of_non_metals_per_formula_unit": {"C17H20N2": 1}, "dimensions_of_bonding": 0, "is_polar": true, "nearest_neighbours_Å": {"C–H": 1.08, "C–N": 1.28, "C–C": 1.38}, "neighbours": {"C1 and C13": "3 C at 1.39 to 1.52 Å", "C2, C4, C6, C7, C10, C14, C15, C16 and C17": "1 H at 1.08 to 1.09 Å and 2 C at 1.38 to 1.42 Å (C–C–C 119 to 122°)", "C3": "1 H at 1.10 Å, 1 N at 1.28 Å and 1 C at 1.45 Å (N–C–C 124°)", "C5": "3 H at 1.09 Å and 1 C at 1.52 Å", "C8": "1 H at 1.10 Å, 1 N at 1.46 Å and 2 C at 1.52 Å", "C9": "1 N at 1.37 Å and 2 C at 1.41 and 1.42 Å", "C11 and C12": "3 H at 1.09 to 1.10 Å and 1 N at 1.45 Å", "H1, H2, H3, H4, H5, H6, H7, H8, H9, H10, H11, H12, H13, H14, H15, H16, H17, H18, H19 and H20": "1 C at 1.08 to 1.10 Å", "N1": "2 C at 1.28 and 1.46 Å (117° apart)", "N2": "3 C (1 at 1.37 and 2 at 1.45 Å)"}, "lowest_mixture_of_other_formulas": [{"formula": "CH4", "space_group": "I-43m", "share_of_atoms": 0.449, "formation_energy_eV_per_atom": -0.258, "structure_is_from": "the Materials Project"}, {"formula": "C", "share_of_atoms": 0.346}, {"formula": "NH3", "space_group": "P2_13", "share_of_atoms": 0.205, "formation_energy_eV_per_atom": -0.365, "structure_is_from": "the Materials Project"}], "energy_above_that_mixture_meV_per_atom": 149}, "structure": {"cell": {"a": 8.474, "b": 5.972, "c": 13.293, "beta": 90.31}, "sites": [["C", "2a", 0.028, 0, 0.3054], ["C", "2a", 0.0613, 0.8364, 0.3781], ["C", "2a", 0.0641, 0.4535, 0.7842], ["C", "2a", 0.093, 0.2135, 0.3194], ["C", "2a", 0.1235, 0.0571, 0.9655], ["C", "2a", 0.1574, 0.8816, 0.4595], ["C", "2a", 0.1907, 0.2616, 0.4], ["C", "2a", 0.2008, 0.24, 0.9034], ["C", "2a", 0.2275, 0.0953, 0.4722], ["C", "2a", 0.3069, 0.6475, 0.1686], ["C", "2a", 0.3515, 0.9683, 0.6285], ["C", "2a", 0.373, 0.3643, 0.5756], ["C", "2a", 0.3742, 0.2009, 0.8814], ["C", "2a", 0.3841, 0.8486, 0.1892], ["C", "2a", 0.3892, 0.4747, 0.1225], ["C", "2a", 0.4524, 0.0014, 0.9029], ["C", "2a", 0.4583, 0.374, 0.8357], ["H", "2a", 0.0086, 0.6718, 0.3702], ["H", "2a", 0.0002, 0.1006, 0.9785], ["H", "2a", 0.0655, 0.3445, 0.2653], ["H", "2a", 0.0853, 0.5992, 0.8334], ["H", "2a", 0.1257, 0.8983, 0.9248], ["H", "2a", 0.1753, 0.7526, 0.5155], ["H", "2a", 0.1822, 0.0329, 0.038], ["H", "2a", 0.1938, 0.3993, 0.9453], ["H", "2a", 0.1835, 0.6285, 0.1877], ["H", "2a", 0.2438, 0.9324, 0.6709], ["H", "2a", 0.2369, 0.4294, 0.4073], ["H", "2a", 0.2771, 0.4569, 0.6121], ["H", "2a", 0.3212, 0.9841, 0.2257], ["H", "2a", 0.3308, 0.3173, 0.1062], ["H", "2a", 0.3949, 0.8132, 0.595], ["H", "2a", 0.3916, 0.8652, 0.9402], ["H", "2a", 0.3983, 0.5303, 0.8184], ["H", "2a", 0.4402, 0.0292, 0.6812], ["H", "2a", 0.409, 0.4551, 0.5084], ["H", "2a", 0.4738, 0.3594, 0.6266], ["N", "2a", 0.1148, 0.2592, 0.8084], ["N", "2a", 0.3264, 0.1372, 0.5514]], "relaxed_in": "r²SCAN+rVV10", "before_relaxation": {"source": "a measured one from the Crystallography Open Database", "space_group": "P2_1", "cell": {"a": 8.53, "b": 6.069, "c": 13.729, "beta": 91.55}, "sites": [["C", "2a", 0.0315, 0, 0.305], ["C", "2a", 0.0594, 0.8378, 0.3756], ["C", "2a", 0.0606, 0.4571, 0.7842], ["C", "2a", 0.0989, 0.2065, 0.3208], ["C", "2a", 0.1243, 0.0734, 0.9619], ["C", "2a", 0.1526, 0.8782, 0.4573], ["C", "2a", 0.194, 0.2501, 0.4015], ["C", "2a", 0.2009, 0.251, 0.9018], ["C", "2a", 0.2247, 0.0858, 0.472], ["C", "2a", 0.3135, 0.6509, 0.1672], ["C", "2a", 0.3386, 0.9603, 0.6284], ["C", "2a", 0.3724, 0.3467, 0.5751], ["C", "2a", 0.3726, 0.2102, 0.8808], ["C", "2a", 0.3878, 0.8492, 0.187], ["C", "2a", 0.3946, 0.4834, 0.1226], ["C", "2a", 0.4488, 0.0129, 0.9016], ["C", "2a", 0.4568, 0.3782, 0.837], ["H", "2a", 0.0132, 0.6965, 0.367], ["H", "2a", 0.0149, 0.1135, 0.9729], ["H", "2a", 0.0789, 0.3206, 0.2748], ["H", "2a", 0.0828, 0.5774, 0.8266], ["H", "2a", 0.1277, 0.9327, 0.927], ["H", "2a", 0.1686, 0.7649, 0.5043], ["H", "2a", 0.1807, 0.0591, 0.0248], ["H", "2a", 0.1922, 0.3946, 0.937], ["H", "2a", 0.2072, 0.63, 0.1841], ["H", "2a", 0.2368, 0.9363, 0.6582], ["H", "2a", 0.2393, 0.3922, 0.4095], ["H", "2a", 0.2822, 0.4334, 0.5958], ["H", "2a", 0.3323, 0.9654, 0.2171], ["H", "2a", 0.3437, 0.3476, 0.1082], ["H", "2a", 0.3758, 0.8215, 0.6008], ["H", "2a", 0.394, 0.8971, 0.9324], ["H", "2a", 0.4068, 0.515, 0.8234], ["H", "2a", 0.4144, 0.0128, 0.678], ["H", "2a", 0.4171, 0.4147, 0.5174], ["H", "2a", 0.4518, 0.3423, 0.628], ["N", "2a", 0.1129, 0.2678, 0.8083], ["N", "2a", 0.3218, 0.1235, 0.5517]]}}, "measured": ["Measured at 100 K: a = 8.530 Å, b = 6.069 Å, c = 13.729 Å and β = 91.55° (Kang et al., RSC Adv., 2014; COD 7218136). The relaxed volume is 5.3% smaller. In the measured cell, the relaxed fractional coordinates put every atom but H within 0.13 Å of its measured place, and every H within 0.29 Å. A measured place of H is often rough, above all where it was found with X-rays, which hardly see H and put it too near the atom that it is bonded to."], "notes_on_the_results": {"notes": ["DFT reaches this structure both by itself and after a learned potential has taken the relaxation's first steps. No distortion of lower symmetry was looked for, except any that an order of spins or orbitals brings, so the crystal may be unstable against one.", "Its volume ends 5% smaller than in the measured structure from which it began. The calculation leaves out thermal and zero-point expansion.", "The strongest bonds, judged by their lengths, form separate C₁₇H₂₀N₂ groups, and the shortest contact between those is H–H at 2.19 Å. Between atoms other than H it is C–N at 3.47 Å.", "No moments survive from a start with parallel spins.", "The band gap is indirect, from the zone-boundary point k = (0, 0, 0.5) to a point near k = (0.33, 0.33, −0.11). The least direct gap lies at a point near k = (0.2, 0.25, −0.05). Here k is in the reciprocal axes of the conventional cell."]}, "run_times": {"relaxation_and_ground_state": ["The learned potential PET-MAD, first guess at the structure, which DFT may not use (78 atoms): 62 s on 4 vCPUs (AMD EPYC).", "r²SCAN+rVV10 single point, 2 runs (78 atoms, 18 k-points, spin-polarised): 40 to 53 s each on 16 vCPUs (Intel Xeon).", "r²SCAN+rVV10 relaxation, 4 runs (78 atoms): from 19 s (12 k-points, 3 steps) to 71 s (18 k-points, 12 steps) on 16 vCPUs (Intel Xeon), summing to 2.7 min.", "r²SCAN+rVV10 single point with band energies, 3 runs (78 atoms, 18 k-points): from 59 s (bands at 21 k-points) to 75 s (bands at 89 k-points) on 16 vCPUs (Intel Xeon), summing to 3.2 min.", "Together these used 2.1 vCPU-hours."]}}